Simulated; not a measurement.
{"material": "amorphous Nb₀.₆Hf₀.₄O₂.₃ on GaN", "family": "amorphous insulators on GaN and silicon carbide", "design": {"channel": "GaN", "host": "Nb", "guest": "Hf", "share": 0.4, "nitrogen": 0}, "what": "one periodic stack of amorphous Nb₀.₆Hf₀.₄O₂.₃ and GaN(0001), with two interfaces", "formula": "Ga120Hf12Nb18H18N120O78", "method": "Quenched from the melt with the learned potential PET-MAD, and partly relaxed in r²SCAN with the channel's inner planes held. The barriers use this stack's line-up, HSE06 edges for the channel, and dielectric-dependent PBE0 edges for the vibrating glass. The channel is two mirrored halves, whose backs are capped with hydrogen and face each other across a gap.", "check_against_measurements": {"summary": "Barriers for holes were compared with 18 photoemission values from three groups, mostly of simple oxides on GaN. A change of insulator within one group's values was 0.63 eV off, against 1.03 eV for predicting no change, but among the metal oxides alone it was hardly better than predicting no change. Barriers for electrons failed the same check (1.6 eV off, no better than no change), and oxynitrides, the interface's own dipole and the other properties are unchecked.", "properties": {"barrier for holes": {"bar": "missed, with an error in a change of 0.63 eV, where 0.5 was allowed and predicting no change gives 1.03", "least_change_taken_as_resolved": "0.65 eV"}}, "failed": {"barrier for electrons": "an error in a change of 1.63 eV, against a bar of 0.50 and 1.60 for predicting no change"}}, "known_limit": "Against 12 measured cases on GaN and SiC, ten of this method's conduction edges were within about 0.8 eV, as often high as low. MgO's was about 3 eV too low, and that of an oxide of Al and Ti 1.5 eV too high. So a change in the barrier for electrons between insulators was no better than predicting none.", "caveats": ["By our own rule, a cell is partly crystallised if its cations' strongest Bragg peak is over half a perfect crystal's. Glassy ones have 0.15 to 0.4 of it, and some lie between.", "The hybrid's gaps of these glasses can miss those of real films by about 2 eV either way. Silica's is 9.9 eV against a measured 8.9 (Afanas'ev and Stesmans, 2000), and MgO's barriers on GaN are 2.3 eV for holes and 0.1 for electrons, against a measured 1.2 and 2.8 (Supardan and colleagues, 2019)."], "quench_ps": 13.8, "partly_crystallised": false, "strongest_bragg_peak_of_the_cations": 0.356, "barriers_ev": {"electrons": 0.802, "holes": 1.254}, "r2scan_gap_at_one_k_point_ev": 2.242, "largest_force_left_ev_angstrom": 0.336, "structure_from_learned_potential": {"lattice_angstrom": [[9.567, 5.524, 0.0], [-9.567, 5.524, 0.0], [0.0, 0.0, 47.52]], "sites_fractional": [["Ga", 0.9967, 0.5027, 0.5916], ["Ga", 0.1586, 0.8286, 0.5886], ["Ga", 0.9965, 0.996, 0.5905], ["Ga", 0.1584, 0.3284, 0.5909], ["Ga", 0.3305, 0.6697, 0.5914], ["Ga", 0.3289, 0.1623, 0.5915], ["Ga", 0.4916, 0.4928, 0.5902], ["Ga", 0.6602, 0.8307, 0.5889], ["Ga", 0.4951, 0.9971, 0.5862], ["Ga", 0.6673, 0.3249, 0.5917], ["Ga", 0.8239, 0.6662, 0.5896], ["Ga", 0.8291, 0.16, 0.5896], ["N", 0.163, 0.6641, 0.5767], ["N", 0.3255, 0.9977, 0.5762], ["N", 0.1641, 0.165, 0.577], ["N", 0.3258, 0.4984, 0.5782], ["N", 0.495, 0.8297, 0.5753], ["N", 0.4994, 0.3272, 0.5784], ["N", 0.6564, 0.6597, 0.5767], ["N", 0.8306, 0.9947, 0.5762], ["N", 0.6657, 0.1625, 0.5756], ["N", 0.8273, 0.4986, 0.578], ["N", 0.9907, 0.8289, 0.5759], ["N", 0.9948, 0.3339, 0.5781], ["Ga", 0.1665, 0.6661, 0.5359], ["Ga", 0.3317, 0.0002, 0.5353], ["Ga", 0.1665, 0.1664, 0.5361], ["Ga", 0.3321, 0.5002, 0.5364], ["Ga", 0.4992, 0.8321, 0.535], ["Ga", 0.5003, 0.332, 0.5365], ["Ga", 0.6655, 0.6656, 0.5356], ["Ga", 0.8334, 0.9993, 0.5356], ["Ga", 0.6673, 0.1669, 0.5351], ["Ga", 0.8326, 0.4997, 0.5364], ["Ga", 0.9985, 0.8331, 0.5354], ["Ga", 0.9997, 0.334, 0.5363], ["N", 0.0, 0.5, 0.5223], ["N", 0.1667, 0.8333, 0.5223], ["N", 0.0, 0.0, 0.5223], ["N", 0.1667, 0.3333, 0.5223], ["N", 0.3333, 0.6667, 0.5223], ["N", 0.3333, 0.1667, 0.5223], ["N", 0.5, 0.5, 0.5223], ["N", 0.6667, 0.8333, 0.5223], ["N", 0.5, 0.0, 0.5223], ["N", 0.6667, 0.3333, 0.5223], ["N", 0.8333, 0.6667, 0.5223], ["N", 0.8333, 0.1667, 0.5223], ["Ga", 0.0, 0.5, 0.4811], ["Ga", 0.1667, 0.8333, 0.4811], ["Ga", 0.0, 0.0, 0.4811], ["Ga", 0.1667, 0.3333, 0.4811], ["Ga", 0.3333, 0.6667, 0.4811], ["Ga", 0.3333, 0.1667, 0.4811], ["Ga", 0.5, 0.5, 0.4811], ["Ga", 0.6667, 0.8333, 0.4811], ["Ga", 0.5, 0.0, 0.4811], ["Ga", 0.6667, 0.3333, 0.4811], ["Ga", 0.8333, 0.6667, 0.4811], ["Ga", 0.8333, 0.1667, 0.4811], ["N", 0.1667, 0.6667, 0.4677], ["N", 0.3333, 1.0, 0.4677], ["N", 0.1667, 0.1667, 0.4677], ["N", 0.3333, 0.5, 0.4677], ["N", 0.5, 0.8333, 0.4677], ["N", 0.5, 0.3333, 0.4677], ["N", 0.6667, 0.6667, 0.4677], ["N", 0.8333, 1.0, 0.4677], ["N", 0.6667, 0.1667, 0.4677], ["N", 0.8333, 0.5, 0.4677], ["N", 0.0, 0.8333, 0.4677], ["N", 1.0, 0.3333, 0.4677], ["Ga", 0.1667, 0.6667, 0.4265], ["Ga", 0.3333, 1.0, 0.4265], ["Ga", 0.1667, 0.1667, 0.4265], ["Ga", 0.3333, 0.5, 0.4265], ["Ga", 0.5, 0.8333, 0.4265], ["Ga", 0.5, 0.3333, 0.4265], ["Ga", 0.6667, 0.6667, 0.4265], ["Ga", 0.8333, 1.0, 0.4265], ["Ga", 0.6667, 0.1667, 0.4265], ["Ga", 0.8333, 0.5, 0.4265], ["Ga", 0.0, 0.8333, 0.4265], ["Ga", 1.0, 0.3333, 0.4265], ["N", 0.0, 0.5, 0.413], ["N", 0.1667, 0.8333, 0.413], ["N", 0.0, 0.0, 0.413], ["N", 0.1667, 0.3333, 0.413], ["N", 0.3333, 0.6667, 0.413], ["N", 0.3333, 0.1667, 0.413], ["N", 0.5, 0.5, 0.413], ["N", 0.6667, 0.8333, 0.413], ["N", 0.5, 0.0, 0.413], ["N", 0.6667, 0.3333, 0.413], ["N", 0.8333, 0.6667, 0.413], ["N", 0.8333, 0.1667, 0.413], ["Ga", 0.0, 0.5, 0.3718], ["Ga", 0.1667, 0.8333, 0.3718], ["Ga", 0.0, 0.0, 0.3718], ["Ga", 0.1667, 0.3333, 0.3718], ["Ga", 0.3333, 0.6667, 0.3718], ["Ga", 0.3333, 0.1667, 0.3718], ["Ga", 0.5, 0.5, 0.3718], ["Ga", 0.6667, 0.8333, 0.3718], ["Ga", 0.5, 0.0, 0.3718], ["Ga", 0.6667, 0.3333, 0.3718], ["Ga", 0.8333, 0.6667, 0.3718], ["Ga", 0.8333, 0.1667, 0.3718], ["N", 0.1667, 0.6667, 0.3583], ["N", 0.3333, 1.0, 0.3583], ["N", 0.1667, 0.1667, 0.3583], ["N", 0.3333, 0.5, 0.3583], ["N", 0.5, 0.8333, 0.3583], ["N", 0.5, 0.3333, 0.3583], ["N", 0.6667, 0.6667, 0.3583], ["N", 0.8333, 1.0, 0.3583], ["N", 0.6667, 0.1667, 0.3583], ["N", 0.8333, 0.5, 0.3583], ["N", 0.0, 0.8333, 0.3583], ["N", 1.0, 0.3333, 0.3583], ["H", 0.3333, 1.0, 0.3369], ["H", 0.1667, 0.1667, 0.3369], ["H", 0.3333, 0.5, 0.3369], ["H", 0.5, 0.8333, 0.3369], ["H", 0.6667, 0.6667, 0.3369], ["H", 0.6667, 0.1667, 0.3369], ["H", 0.8333, 0.5, 0.3369], ["H", 0.0, 0.8333, 0.3369], ["H", 1.0, 0.3333, 0.3369], ["Ga", 0.0018, 0.5037, 0.0025], ["Ga", 0.1672, 0.8356, 0.9986], ["Ga", 0.0012, 0.0031, 0.9997], ["Ga", 0.1661, 0.3365, 0.0003], ["Ga", 0.3339, 0.6704, 0.0029], ["Ga", 0.3342, 0.1658, 0.9976], ["Ga", 0.4996, 0.5011, 0.9994], ["Ga", 0.6699, 0.839, 0.9991], ["Ga", 0.5014, 0.0003, 0.0013], ["Ga", 0.668, 0.3325, 0.9987], ["Ga", 0.8325, 0.6624, 0.9983], ["Ga", 0.8357, 0.1721, 0.0005], ["N", 0.1686, 0.6733, 0.0144], ["N", 0.3341, 0.0007, 0.0132], ["N", 0.1695, 0.1696, 0.0124], ["N", 0.3339, 0.5011, 0.0144], ["N", 0.504, 0.8358, 0.014], ["N", 0.5005, 0.3337, 0.0119], ["N", 0.6679, 0.6693, 0.0117], ["N", 0.8356, 0.0042, 0.0138], ["N", 0.6679, 0.1679, 0.0139], ["N", 0.8301, 0.4984, 0.0139], ["N", 0.9976, 0.8328, 0.0119], ["N", 0.0011, 0.3347, 0.0146], ["Ga", 0.167, 0.6682, 0.0551], ["Ga", 0.3331, 0.0001, 0.0542], ["Ga", 0.1675, 0.1672, 0.0539], ["Ga", 0.3335, 0.4996, 0.0549], ["Ga", 0.5014, 0.8342, 0.0549], ["Ga", 0.5, 0.3329, 0.0536], ["Ga", 0.6671, 0.6672, 0.0537], ["Ga", 0.8337, 0.0007, 0.0545], ["Ga", 0.6673, 0.1674, 0.0546], ["Ga", 0.8321, 0.4995, 0.0546], ["Ga", 0.9995, 0.8329, 0.0537], ["Ga", 0.0002, 0.333, 0.0551], ["N", 0.0, 0.5, 0.0681], ["N", 0.1667, 0.8333, 0.0681], ["N", 0.0, 0.0, 0.0681], ["N", 0.1667, 0.3333, 0.0681], ["N", 0.3333, 0.6667, 0.0681], ["N", 0.3333, 0.1667, 0.0681], ["N", 0.5, 0.5, 0.0681], ["N", 0.6667, 0.8333, 0.0681], ["N", 0.5, 0.0, 0.0681], ["N", 0.6667, 0.3333, 0.0681], ["N", 0.8333, 0.6667, 0.0681], ["N", 0.8333, 0.1667, 0.0681], ["Ga", 0.0, 0.5, 0.1093], ["Ga", 0.1667, 0.8333, 0.1093], ["Ga", 0.0, 0.0, 0.1093], ["Ga", 0.1667, 0.3333, 0.1093], ["Ga", 0.3333, 0.6667, 0.1093], ["Ga", 0.3333, 0.1667, 0.1093], ["Ga", 0.5, 0.5, 0.1093], ["Ga", 0.6667, 0.8333, 0.1093], ["Ga", 0.5, 0.0, 0.1093], ["Ga", 0.6667, 0.3333, 0.1093], ["Ga", 0.8333, 0.6667, 0.1093], ["Ga", 0.8333, 0.1667, 0.1093], ["N", 0.1667, 0.6667, 0.1228], ["N", 0.3333, 1.0, 0.1228], ["N", 0.1667, 0.1667, 0.1228], ["N", 0.3333, 0.5, 0.1228], ["N", 0.5, 0.8333, 0.1228], ["N", 0.5, 0.3333, 0.1228], ["N", 0.6667, 0.6667, 0.1228], ["N", 0.8333, 1.0, 0.1228], ["N", 0.6667, 0.1667, 0.1228], ["N", 0.8333, 0.5, 0.1228], ["N", 0.0, 0.8333, 0.1228], ["N", 1.0, 0.3333, 0.1228], ["Ga", 0.1667, 0.6667, 0.164], ["Ga", 0.3333, 1.0, 0.164], ["Ga", 0.1667, 0.1667, 0.164], ["Ga", 0.3333, 0.5, 0.164], ["Ga", 0.5, 0.8333, 0.164], ["Ga", 0.5, 0.3333, 0.164], ["Ga", 0.6667, 0.6667, 0.164], ["Ga", 0.8333, 1.0, 0.164], ["Ga", 0.6667, 0.1667, 0.164], ["Ga", 0.8333, 0.5, 0.164], ["Ga", 0.0, 0.8333, 0.164], ["Ga", 1.0, 0.3333, 0.164], ["N", 0.0, 0.5, 0.1774], ["N", 0.1667, 0.8333, 0.1774], ["N", 0.0, 0.0, 0.1774], ["N", 0.1667, 0.3333, 0.1774], ["N", 0.3333, 0.6667, 0.1774], ["N", 0.3333, 0.1667, 0.1774], ["N", 0.5, 0.5, 0.1774], ["N", 0.6667, 0.8333, 0.1774], ["N", 0.5, 0.0, 0.1774], ["N", 0.6667, 0.3333, 0.1774], ["N", 0.8333, 0.6667, 0.1774], ["N", 0.8333, 0.1667, 0.1774], ["Ga", 0.0, 0.5, 0.2186], ["Ga", 0.1667, 0.8333, 0.2186], ["Ga", 0.0, 0.0, 0.2186], ["Ga", 0.1667, 0.3333, 0.2186], ["Ga", 0.3333, 0.6667, 0.2186], ["Ga", 0.3333, 0.1667, 0.2186], ["Ga", 0.5, 0.5, 0.2186], ["Ga", 0.6667, 0.8333, 0.2186], ["Ga", 0.5, 0.0, 0.2186], ["Ga", 0.6667, 0.3333, 0.2186], ["Ga", 0.8333, 0.6667, 0.2186], ["Ga", 0.8333, 0.1667, 0.2186], ["N", 0.1667, 0.6667, 0.2321], ["N", 0.3333, 1.0, 0.2321], ["N", 0.1667, 0.1667, 0.2321], ["N", 0.3333, 0.5, 0.2321], ["N", 0.5, 0.8333, 0.2321], ["N", 0.5, 0.3333, 0.2321], ["N", 0.6667, 0.6667, 0.2321], ["N", 0.8333, 1.0, 0.2321], ["N", 0.6667, 0.1667, 0.2321], ["N", 0.8333, 0.5, 0.2321], ["N", 0.0, 0.8333, 0.2321], ["N", 1.0, 0.3333, 0.2321], ["H", 0.3333, 1.0, 0.2536], ["H", 0.1667, 0.1667, 0.2536], ["H", 0.3333, 0.5, 0.2536], ["H", 0.5, 0.8333, 0.2536], ["H", 0.6667, 0.6667, 0.2536], ["H", 0.6667, 0.1667, 0.2536], ["H", 0.8333, 0.5, 0.2536], ["H", 0.0, 0.8333, 0.2536], ["H", 1.0, 0.3333, 0.2536], ["O", 0.5412, 0.5587, 0.861], ["O", 0.181, 0.528, 0.9168], ["O", 0.4688, 0.7654, 0.7823], ["Hf", 0.9487, 0.6559, 0.8188], ["Nb", 0.3268, 0.2032, 0.7603], ["Nb", 0.4319, 0.5658, 0.6936], ["O", 0.6222, 0.0148, 0.6678], ["O", 0.3365, 0.7151, 0.6292], ["Hf", 0.2262, 0.9573, 0.816], ["Hf", 0.6169, 0.4031, 0.7016], ["Nb", 0.9274, 0.635, 0.6519], ["O", 0.7876, 0.5976, 0.8442], ["O", 0.0641, 0.093, 0.8613], ["O", 0.692, 0.6617, 0.9138], ["O", 0.0066, 0.797, 0.675], ["O", 0.0215, 0.5312, 0.8319], ["O", 0.9448, 0.717, 0.9023], ["O", 0.7998, 0.5005, 0.6743], ["O", 0.8812, 0.0159, 0.786], ["Nb", 0.9829, 0.9339, 0.7761], ["Nb", 0.5321, 0.5147, 0.8988], ["O", 0.3503, 0.6752, 0.9642], ["O", 0.7689, 0.4948, 0.7298], ["Hf", 0.9554, 0.1022, 0.8264], ["Hf", 0.707, 0.9528, 0.8766], ["Hf", 0.71, 0.7735, 0.6599], ["O", 0.3069, 0.1563, 0.6315], ["O", 0.4595, 0.11, 0.916], ["O", 0.5939, 0.8124, 0.8361], ["O", 0.1488, 0.0334, 0.9067], ["O", 0.3633, 0.1231, 0.7911], ["O", 0.5071, 0.873, 0.8824], ["Nb", 0.6131, 0.1441, 0.9366], ["Nb", 0.4212, 0.7632, 0.82], ["Hf", 0.4297, 0.5692, 0.7715], ["O", 0.8407, 0.1347, 0.6277], ["O", 0.8366, 0.7599, 0.8006], ["O", 0.9017, 0.7956, 0.746], ["Nb", 0.78, 0.6116, 0.7584], ["Hf", 0.986, 0.8865, 0.8797], ["O", 0.0092, 0.5123, 0.9653], ["O", 0.8164, 0.619, 0.9602], ["O", 0.9905, 0.027, 0.9612], ["O", 0.0029, 0.9966, 0.6295], ["O", 0.1383, 0.2919, 0.6301], ["O", 0.1558, 0.3721, 0.8658], ["O", 0.0058, 0.2163, 0.9176], ["O", 0.081, 0.8396, 0.8468], ["O", 0.8022, 0.0972, 0.8485], ["Nb", 0.3327, 0.5266, 0.9441], ["O", 0.1679, 0.8579, 0.9601], ["O", 0.0494, 0.2951, 0.8131], ["O", 0.468, 0.2721, 0.7336], ["O", 0.661, 0.299, 0.9601], ["O", 0.601, 0.5825, 0.7529], ["O", 0.8185, 0.8564, 0.8548], ["Nb", 0.7266, 0.203, 0.6602], ["O", 0.8026, 0.6765, 0.6307], ["O", 0.9928, 0.5399, 0.6296], ["O", 0.8645, 0.431, 0.9159], ["O", 0.6245, 0.4152, 0.9059], ["O", 0.0973, 0.0403, 0.809], ["O", 0.471, 0.4983, 0.9608], ["O", 0.1668, 0.3729, 0.9616], ["Hf", 0.1525, 0.231, 0.8938], ["O", 0.906, 0.243, 0.6753], ["O", 0.4843, 0.9992, 0.6243], ["O", 0.6372, 0.8109, 0.6268], ["Nb", 0.849, 0.026, 0.9402], ["O", 0.1399, 0.0597, 0.7513], ["O", 0.2886, 0.6554, 0.8531], ["O", 0.3093, 0.9148, 0.6694], ["O", 0.3716, 0.8993, 0.8217], ["O", 0.119, 0.825, 0.626], ["Nb", 0.6817, 0.6797, 0.8327], ["O", 0.6244, 0.2425, 0.6865], ["O", 0.5115, 0.7467, 0.6762], ["O", 0.2624, 0.8444, 0.9088], ["O", 0.3752, 0.5734, 0.7293], ["O", 0.7166, 0.0767, 0.9133], ["O", 0.0961, 0.816, 0.7905], ["O", 0.2776, 0.4704, 0.6709], ["Nb", 0.1432, 0.4623, 0.8338], ["O", 0.8456, 0.1899, 0.9605], ["O", 0.2894, 0.5561, 0.806], ["O", 0.3213, 0.1351, 0.9595], ["Hf", 0.9987, 0.3907, 0.9359], ["O", 0.3391, 0.3673, 0.9099], ["O", 0.8522, 0.942, 0.9045], ["Nb", 0.9671, 0.1273, 0.6558], ["Hf", 0.3254, 0.7192, 0.894], ["O", 0.4235, 0.3704, 0.6856], ["O", 0.5532, 0.5835, 0.8052], ["Nb", 0.2623, 0.9903, 0.9322], ["O", 0.5176, 0.0044, 0.9621], ["O", 0.702, 0.2916, 0.6285], ["O", 0.3155, 0.3557, 0.7714], ["O", 0.4426, 0.6368, 0.9115], ["O", 0.8455, 0.9591, 0.6743], ["O", 0.6305, 0.6047, 0.6877], ["O", 0.704, 0.8875, 0.9609], ["Hf", 0.1611, 0.9668, 0.6547], ["Nb", 0.8064, 0.5665, 0.9231], ["O", 0.4438, 0.4455, 0.6279], ["Nb", 0.4346, 0.8705, 0.6526], ["Nb", 0.3048, 0.3202, 0.6519], ["O", 0.1426, 0.1442, 0.6723], ["O", 0.8412, 0.5348, 0.7861]]}, "structure_after_r2scan": {"lattice_angstrom": [[9.567, 5.524, 0.0], [-9.567, 5.524, 0.0], [0.0, 0.0, 47.52]], "sites_fractional": [["Ga", 0.9973, 0.5025, 0.5918], ["Ga", 0.1592, 0.8279, 0.5888], ["Ga", 0.9976, 0.9962, 0.5901], ["Ga", 0.1593, 0.3281, 0.591], ["Ga", 0.332, 0.6706, 0.5909], ["Ga", 0.3301, 0.163, 0.5916], ["Ga", 0.492, 0.4926, 0.5906], ["Ga", 0.6615, 0.8311, 0.5893], ["Ga", 0.5004, 0.9996, 0.5884], ["Ga", 0.67, 0.3262, 0.5916], ["Ga", 0.8251, 0.6667, 0.5901], ["Ga", 0.8299, 0.1597, 0.5891], ["N", 0.1639, 0.6641, 0.5766], ["N", 0.3297, 0.9974, 0.5775], ["N", 0.1656, 0.1653, 0.5769], ["N", 0.3268, 0.4986, 0.5782], ["N", 0.4974, 0.8324, 0.5757], ["N", 0.5005, 0.3279, 0.5785], ["N", 0.6572, 0.6598, 0.5771], ["N", 0.8313, 0.9939, 0.5759], ["N", 0.6671, 0.1633, 0.5754], ["N", 0.8294, 0.5005, 0.5779], ["N", 0.992, 0.8289, 0.5759], ["N", 0.9959, 0.3337, 0.5781], ["Ga", 0.1664, 0.666, 0.5358], ["Ga", 0.3328, 0.0001, 0.536], ["Ga", 0.1667, 0.1665, 0.536], ["Ga", 0.3322, 0.5001, 0.5364], ["Ga", 0.4996, 0.8331, 0.5353], ["Ga", 0.5005, 0.3322, 0.5366], ["Ga", 0.6656, 0.6657, 0.5358], ["Ga", 0.8333, 0.9991, 0.5354], ["Ga", 0.667, 0.1666, 0.5351], ["Ga", 0.8329, 0.5001, 0.5364], ["Ga", 0.9985, 0.8329, 0.5354], ["Ga", 0.9998, 0.334, 0.5363], ["N", 0.0, 0.5, 0.5223], ["N", 0.1667, 0.8333, 0.5223], ["N", 0.0, 0.0, 0.5223], ["N", 0.1667, 0.3333, 0.5223], ["N", 0.3333, 0.6667, 0.5223], ["N", 0.3333, 0.1667, 0.5223], ["N", 0.5, 0.5, 0.5223], ["N", 0.6667, 0.8333, 0.5223], ["N", 0.5, 0.0, 0.5223], ["N", 0.6667, 0.3333, 0.5223], ["N", 0.8333, 0.6667, 0.5223], ["N", 0.8333, 0.1667, 0.5223], ["Ga", 0.0, 0.5, 0.4811], ["Ga", 0.1667, 0.8333, 0.4811], ["Ga", 0.0, 0.0, 0.4811], ["Ga", 0.1667, 0.3333, 0.4811], ["Ga", 0.3333, 0.6667, 0.4811], ["Ga", 0.3333, 0.1667, 0.4811], ["Ga", 0.5, 0.5, 0.4811], ["Ga", 0.6667, 0.8333, 0.4811], ["Ga", 0.5, 0.0, 0.4811], ["Ga", 0.6667, 0.3333, 0.4811], ["Ga", 0.8333, 0.6667, 0.4811], ["Ga", 0.8333, 0.1667, 0.4811], ["N", 0.1667, 0.6667, 0.4677], ["N", 0.3333, 1.0, 0.4677], ["N", 0.1667, 0.1667, 0.4677], ["N", 0.3333, 0.5, 0.4677], ["N", 0.5, 0.8333, 0.4677], ["N", 0.5, 0.3333, 0.4677], ["N", 0.6667, 0.6667, 0.4677], ["N", 0.8333, 1.0, 0.4677], ["N", 0.6667, 0.1667, 0.4677], ["N", 0.8333, 0.5, 0.4677], ["N", 0.0, 0.8333, 0.4677], ["N", 1.0, 0.3333, 0.4677], ["Ga", 0.1667, 0.6667, 0.4265], ["Ga", 0.3333, 1.0, 0.4265], ["Ga", 0.1667, 0.1667, 0.4265], ["Ga", 0.3333, 0.5, 0.4265], ["Ga", 0.5, 0.8333, 0.4265], ["Ga", 0.5, 0.3333, 0.4265], ["Ga", 0.6667, 0.6667, 0.4265], ["Ga", 0.8333, 1.0, 0.4265], ["Ga", 0.6667, 0.1667, 0.4265], ["Ga", 0.8333, 0.5, 0.4265], ["Ga", 0.0, 0.8333, 0.4265], ["Ga", 1.0, 0.3333, 0.4265], ["N", 0.0, 0.5, 0.413], ["N", 0.1667, 0.8333, 0.413], ["N", 0.0, 0.0, 0.413], ["N", 0.1667, 0.3333, 0.413], ["N", 0.3333, 0.6667, 0.413], ["N", 0.3333, 0.1667, 0.413], ["N", 0.5, 0.5, 0.413], ["N", 0.6667, 0.8333, 0.413], ["N", 0.5, 0.0, 0.413], ["N", 0.6667, 0.3333, 0.413], ["N", 0.8333, 0.6667, 0.413], ["N", 0.8333, 0.1667, 0.413], ["Ga", 0.0, 0.5, 0.3718], ["Ga", 0.1667, 0.8333, 0.3718], ["Ga", 0.0, 0.0, 0.3718], ["Ga", 0.1667, 0.3333, 0.3718], ["Ga", 0.3333, 0.6667, 0.3718], ["Ga", 0.3333, 0.1667, 0.3718], ["Ga", 0.5, 0.5, 0.3718], ["Ga", 0.6667, 0.8333, 0.3718], ["Ga", 0.5, 0.0, 0.3718], ["Ga", 0.6667, 0.3333, 0.3718], ["Ga", 0.8333, 0.6667, 0.3718], ["Ga", 0.8333, 0.1667, 0.3718], ["N", 0.1667, 0.6667, 0.3583], ["N", 0.3333, 1.0, 0.3583], ["N", 0.1667, 0.1667, 0.3583], ["N", 0.3333, 0.5, 0.3583], ["N", 0.5, 0.8333, 0.3583], ["N", 0.5, 0.3333, 0.3583], ["N", 0.6667, 0.6667, 0.3583], ["N", 0.8333, 1.0, 0.3583], ["N", 0.6667, 0.1667, 0.3583], ["N", 0.8333, 0.5, 0.3583], ["N", 0.0, 0.8333, 0.3583], ["N", 1.0, 0.3333, 0.3583], ["H", 0.3333, 1.0, 0.3369], ["H", 0.1667, 0.1667, 0.3369], ["H", 0.3333, 0.5, 0.3369], ["H", 0.5, 0.8333, 0.3369], ["H", 0.6667, 0.6667, 0.3369], ["H", 0.6667, 0.1667, 0.3369], ["H", 0.8333, 0.5, 0.3369], ["H", 0.0, 0.8333, 0.3369], ["H", 1.0, 0.3333, 0.3369], ["Ga", 0.0044, 0.5047, 0.0021], ["Ga", 0.1715, 0.8379, 0.9992], ["Ga", 0.004, 0.0045, 1.0], ["Ga", 0.1692, 0.3377, 0.0006], ["Ga", 0.3367, 0.672, 0.0031], ["Ga", 0.3377, 0.1676, 0.998], ["Ga", 0.5026, 0.5019, 0.0002], ["Ga", 0.6729, 0.8398, 0.9992], ["Ga", 0.5065, 0.0041, 0.0007], ["Ga", 0.6718, 0.3352, 0.9992], ["Ga", 0.8371, 0.6644, 0.999], ["Ga", 0.8387, 0.173, 0.0003], ["N", 0.171, 0.6741, 0.0144], ["N", 0.339, 0.0032, 0.0133], ["N", 0.1726, 0.1707, 0.0125], ["N", 0.3367, 0.5027, 0.0145], ["N", 0.5072, 0.8385, 0.0137], ["N", 0.5035, 0.3349, 0.0123], ["N", 0.6715, 0.6707, 0.0119], ["N", 0.838, 0.0055, 0.0138], ["N", 0.6719, 0.1704, 0.0138], ["N", 0.8342, 0.5, 0.0143], ["N", 0.002, 0.8353, 0.0122], ["N", 0.0037, 0.3356, 0.0145], ["Ga", 0.167, 0.6682, 0.055], ["Ga", 0.3339, 0.0004, 0.0542], ["Ga", 0.1679, 0.1674, 0.054], ["Ga", 0.3335, 0.4997, 0.055], ["Ga", 0.5018, 0.8348, 0.0548], ["Ga", 0.5004, 0.333, 0.0538], ["Ga", 0.6676, 0.6675, 0.0539], ["Ga", 0.8339, 0.001, 0.0545], ["Ga", 0.6676, 0.1675, 0.0546], ["Ga", 0.8327, 0.4995, 0.0547], ["Ga", 0.0, 0.8333, 0.0539], ["Ga", 0.0003, 0.3331, 0.055], ["N", 0.0, 0.5, 0.0681], ["N", 0.1667, 0.8333, 0.0681], ["N", 0.0, 0.0, 0.0681], ["N", 0.1667, 0.3333, 0.0681], ["N", 0.3333, 0.6667, 0.0681], ["N", 0.3333, 0.1667, 0.0681], ["N", 0.5, 0.5, 0.0681], ["N", 0.6667, 0.8333, 0.0681], ["N", 0.5, 0.0, 0.0681], ["N", 0.6667, 0.3333, 0.0681], ["N", 0.8333, 0.6667, 0.0681], ["N", 0.8333, 0.1667, 0.0681], ["Ga", 0.0, 0.5, 0.1093], ["Ga", 0.1667, 0.8333, 0.1093], ["Ga", 0.0, 0.0, 0.1093], ["Ga", 0.1667, 0.3333, 0.1093], ["Ga", 0.3333, 0.6667, 0.1093], ["Ga", 0.3333, 0.1667, 0.1093], ["Ga", 0.5, 0.5, 0.1093], ["Ga", 0.6667, 0.8333, 0.1093], ["Ga", 0.5, 0.0, 0.1093], ["Ga", 0.6667, 0.3333, 0.1093], ["Ga", 0.8333, 0.6667, 0.1093], ["Ga", 0.8333, 0.1667, 0.1093], ["N", 0.1667, 0.6667, 0.1228], ["N", 0.3333, 1.0, 0.1228], ["N", 0.1667, 0.1667, 0.1228], ["N", 0.3333, 0.5, 0.1228], ["N", 0.5, 0.8333, 0.1228], ["N", 0.5, 0.3333, 0.1228], ["N", 0.6667, 0.6667, 0.1228], ["N", 0.8333, 1.0, 0.1228], ["N", 0.6667, 0.1667, 0.1228], ["N", 0.8333, 0.5, 0.1228], ["N", 0.0, 0.8333, 0.1228], ["N", 1.0, 0.3333, 0.1228], ["Ga", 0.1667, 0.6667, 0.164], ["Ga", 0.3333, 1.0, 0.164], ["Ga", 0.1667, 0.1667, 0.164], ["Ga", 0.3333, 0.5, 0.164], ["Ga", 0.5, 0.8333, 0.164], ["Ga", 0.5, 0.3333, 0.164], ["Ga", 0.6667, 0.6667, 0.164], ["Ga", 0.8333, 1.0, 0.164], ["Ga", 0.6667, 0.1667, 0.164], ["Ga", 0.8333, 0.5, 0.164], ["Ga", 0.0, 0.8333, 0.164], ["Ga", 1.0, 0.3333, 0.164], ["N", 0.0, 0.5, 0.1774], ["N", 0.1667, 0.8333, 0.1774], ["N", 0.0, 0.0, 0.1774], ["N", 0.1667, 0.3333, 0.1774], ["N", 0.3333, 0.6667, 0.1774], ["N", 0.3333, 0.1667, 0.1774], ["N", 0.5, 0.5, 0.1774], ["N", 0.6667, 0.8333, 0.1774], ["N", 0.5, 0.0, 0.1774], ["N", 0.6667, 0.3333, 0.1774], ["N", 0.8333, 0.6667, 0.1774], ["N", 0.8333, 0.1667, 0.1774], ["Ga", 0.0, 0.5, 0.2186], ["Ga", 0.1667, 0.8333, 0.2186], ["Ga", 0.0, 0.0, 0.2186], ["Ga", 0.1667, 0.3333, 0.2186], ["Ga", 0.3333, 0.6667, 0.2186], ["Ga", 0.3333, 0.1667, 0.2186], ["Ga", 0.5, 0.5, 0.2186], ["Ga", 0.6667, 0.8333, 0.2186], ["Ga", 0.5, 0.0, 0.2186], ["Ga", 0.6667, 0.3333, 0.2186], ["Ga", 0.8333, 0.6667, 0.2186], ["Ga", 0.8333, 0.1667, 0.2186], ["N", 0.1667, 0.6667, 0.2321], ["N", 0.3333, 1.0, 0.2321], ["N", 0.1667, 0.1667, 0.2321], ["N", 0.3333, 0.5, 0.2321], ["N", 0.5, 0.8333, 0.2321], ["N", 0.5, 0.3333, 0.2321], ["N", 0.6667, 0.6667, 0.2321], ["N", 0.8333, 1.0, 0.2321], ["N", 0.6667, 0.1667, 0.2321], ["N", 0.8333, 0.5, 0.2321], ["N", 0.0, 0.8333, 0.2321], ["N", 1.0, 0.3333, 0.2321], ["H", 0.3333, 1.0, 0.2536], ["H", 0.1667, 0.1667, 0.2536], ["H", 0.3333, 0.5, 0.2536], ["H", 0.5, 0.8333, 0.2536], ["H", 0.6667, 0.6667, 0.2536], ["H", 0.6667, 0.1667, 0.2536], ["H", 0.8333, 0.5, 0.2536], ["H", 0.0, 0.8333, 0.2536], ["H", 1.0, 0.3333, 0.2536], ["O", 0.5753, 0.5838, 0.8647], ["O", 0.1894, 0.5262, 0.9167], ["O", 0.479, 0.7585, 0.7846], ["Hf", 0.9679, 0.6512, 0.82], ["Nb", 0.3458, 0.2007, 0.7615], ["Nb", 0.4319, 0.5539, 0.6949], ["O", 0.6198, 0.9965, 0.6729], ["O", 0.3444, 0.7282, 0.628], ["Hf", 0.2463, 0.9548, 0.8176], ["Hf", 0.625, 0.398, 0.701], ["Nb", 0.9352, 0.6379, 0.6518], ["O", 0.8102, 0.6004, 0.8458], ["O", 0.0861, 0.091, 0.8628], ["O", 0.6981, 0.6516, 0.9209], ["O", 0.0165, 0.798, 0.6756], ["O", 0.0364, 0.5237, 0.8327], ["O", 0.9475, 0.7052, 0.9028], ["O", 0.8084, 0.5103, 0.6751], ["O", 0.8967, 0.0052, 0.7875], ["Nb", 0.0036, 0.9295, 0.7774], ["Nb", 0.5471, 0.5179, 0.9014], ["O", 0.3526, 0.6737, 0.9645], ["O", 0.7721, 0.4817, 0.7305], ["Hf", 0.968, 0.0884, 0.8284], ["Hf", 0.7194, 0.9522, 0.8765], ["Hf", 0.7054, 0.7648, 0.66], ["O", 0.3103, 0.1559, 0.6315], ["O", 0.4769, 0.1188, 0.9163], ["O", 0.6207, 0.8174, 0.8361], ["O", 0.1599, 0.0276, 0.9083], ["O", 0.3819, 0.1185, 0.7918], ["O", 0.5161, 0.8698, 0.88], ["Nb", 0.6357, 0.1632, 0.9359], ["Nb", 0.4384, 0.7578, 0.8228], ["Hf", 0.4487, 0.5666, 0.7738], ["O", 0.8323, 0.1206, 0.6268], ["O", 0.8552, 0.7534, 0.8012], ["O", 0.9298, 0.7876, 0.7476], ["Nb", 0.8008, 0.6051, 0.7592], ["Hf", 0.0036, 0.883, 0.8808], ["O", 0.0162, 0.5051, 0.9649], ["O", 0.842, 0.6236, 0.9615], ["O", 0.9917, 0.0233, 0.9614], ["O", 0.006, 0.9975, 0.6288], ["O", 0.138, 0.2908, 0.6301], ["O", 0.1738, 0.3687, 0.8672], ["O", 0.0152, 0.2094, 0.9177], ["O", 0.1011, 0.8366, 0.8485], ["O", 0.8244, 0.1029, 0.8506], ["Nb", 0.3389, 0.5264, 0.9447], ["O", 0.1862, 0.8602, 0.9608], ["O", 0.0653, 0.2838, 0.815], ["O", 0.4815, 0.2704, 0.7335], ["O", 0.6718, 0.3131, 0.9605], ["O", 0.6259, 0.5897, 0.7566], ["O", 0.8494, 0.8689, 0.8531], ["Nb", 0.7109, 0.1785, 0.6564], ["O", 0.8047, 0.6773, 0.6313], ["O", 0.9999, 0.5417, 0.6297], ["O", 0.8555, 0.4041, 0.9177], ["O", 0.6376, 0.4154, 0.9052], ["O", 0.1145, 0.0343, 0.8105], ["O", 0.4751, 0.4968, 0.9616], ["O", 0.1732, 0.3695, 0.9617], ["Hf", 0.1673, 0.2274, 0.8953], ["O", 0.8908, 0.2278, 0.6731], ["O", 0.5262, 0.019, 0.6271], ["O", 0.6373, 0.8093, 0.6272], ["Nb", 0.8504, 0.0187, 0.9399], ["O", 0.1583, 0.0602, 0.753], ["O", 0.3007, 0.6485, 0.8543], ["O", 0.3177, 0.9193, 0.668], ["O", 0.3884, 0.8934, 0.8232], ["O", 0.1183, 0.8243, 0.626], ["Nb", 0.706, 0.6841, 0.8336], ["O", 0.6269, 0.2411, 0.6824], ["O", 0.5029, 0.7306, 0.6759], ["O", 0.2789, 0.8469, 0.9095], ["O", 0.3889, 0.5633, 0.7315], ["O", 0.7246, 0.072, 0.9131], ["O", 0.1172, 0.8126, 0.7923], ["O", 0.2706, 0.4557, 0.6738], ["Nb", 0.157, 0.4521, 0.8348], ["O", 0.8494, 0.1875, 0.9602], ["O", 0.308, 0.5482, 0.8085], ["O", 0.329, 0.1388, 0.9598], ["Hf", 0.0071, 0.3834, 0.9357], ["O", 0.3531, 0.3697, 0.911], ["O", 0.8564, 0.9301, 0.9046], ["Nb", 0.9651, 0.1208, 0.6552], ["Hf", 0.3388, 0.7195, 0.8945], ["O", 0.4272, 0.3634, 0.6851], ["O", 0.5691, 0.5802, 0.8082], ["Nb", 0.2818, 0.9933, 0.9332], ["O", 0.535, 0.0226, 0.9617], ["O", 0.7142, 0.3013, 0.6276], ["O", 0.339, 0.3527, 0.7743], ["O", 0.4551, 0.6414, 0.9129], ["O", 0.847, 0.9501, 0.6734], ["O", 0.6301, 0.5985, 0.689], ["O", 0.7062, 0.8831, 0.961], ["Hf", 0.164, 0.9659, 0.6547], ["Nb", 0.8166, 0.5587, 0.9252], ["O", 0.4413, 0.4472, 0.6284], ["Nb", 0.4435, 0.8691, 0.6541], ["Nb", 0.3037, 0.3169, 0.6521], ["O", 0.1416, 0.1415, 0.6721], ["O", 0.8634, 0.53, 0.7869]]}, "definitions": "The barrier for holes is the channel's valence edge less the insulator's, and that for electrons is the insulator's conduction edge less the channel's. By our own rule, the glass's valence edge passes over one filled level for every 20 anions, which in oxides usually puts it 0.2 to 0.7 eV under the highest, and with nitrogen can put it further. Its conduction edge passes over up to as many empty levels that are spread over fewer than ten atoms.", "run_times": ["r²SCAN and HSE06 on the channel's crystal (4 atoms): 11 s on 16 vCPUs (Intel Xeon).", "melt, quench and vibrations of the glass with PET-MAD, 6 runs (99 atoms): 2,102 to 2,988 s each on 4 vCPUs (AMD EPYC).", "r²SCAN relaxation of the glass in the DFT code, 6 runs (99 atoms): 211 to 707 s each on 16 vCPUs (AMD EPYC, Intel Xeon).", "levels of the glass in the DFT code, once with HSE06 and twice with dielectric-dependent PBE0, 6 runs (99 atoms): 361 to 695 s each on 16 vCPUs (AMD EPYC, Intel Xeon).", "melt and quench of the insulator on the channel with PET-MAD, 10 runs (276 atoms): 835 to 1,958 s each on 16 vCPUs (AMD EPYC, Intel Xeon).", "r²SCAN relaxation of the stack in the DFT code, 10 runs (366 atoms): 348 to 1,530 s each on 16 vCPUs (AMD EPYC, Intel Xeon)."]}